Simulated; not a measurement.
{"material": "amorphous Hf₇₈Al₂₂ oxide", "nominal_atomic_percent": {"Al": 7.61, "Hf": 26.99, "O": 65.4}, "how_its_cells_were_made": "The learned potential PET-MAD-S 1.6 cooled 6 melts of about 103 atoms (starting temperature 4100 to 4500 K) at 90 to 99 K/ps, with its pressure corrected to DFT's, to 45% of their starting temperature, and then to 300 K in a few ps. VASP, in r²SCAN+rVV10 without spin, then relaxed each glass's atoms and volume at 0 K. Springs kept the hot anions from pairing. So fast a quench leaves more disorder than a real glass has, and the composition may really crystallise or unmix.", "cell": "Number 1 of 6. One cell's values scatter about the glass's.", "atoms_in_the_cell": {"Al": 8, "Hf": 27, "O": 66}, "structure": {"method": "A learned potential's quench, last relaxed in r²SCAN+rVV10 by our DFT code.", "cubic_cell_side_angstrom": 10.816, "positions_angstrom": {"Al": [[4.74, 6.15, 0.7], [6.2, 3.63, 10.63], [8.04, 0.31, 7.32], [7.8, 4.21, 7.27], [3.83, 6.97, 8.05], [9.67, 6.85, 1.91], [5.91, 7.79, 9.62], [4.94, 3.45, 6.08]], "Hf": [[8.68, 2.34, 9.6], [7.51, 7.55, 7.15], [2.96, 0.74, 2.26], [2.39, 7.33, 2.06], [8.48, 4.02, 2.38], [1.15, 4.57, 8.47], [10.66, 1.67, 1.18], [10.33, 9.36, 6.35], [10.15, 2.56, 6.75], [5.43, 3.62, 3.14], [7.99, 8.5, 4.19], [5.17, 6.83, 4.05], [0.98, 3.07, 3.58], [5.5, 0.29, 4.97], [2.51, 5.69, 5.66], [2.86, 3.7, 0.62], [8.54, 9.56, 10.64], [2.29, 1.27, 5.94], [0.66, 8.04, 9.5], [10.28, 5.79, 5.21], [2.77, 8.79, 5.13], [5.55, 0.55, 8.89], [5.5, 9.42, 2.24], [8.36, 6.18, 10.01], [1.65, 1.2, 9.37], [3.29, 9.33, 10.05], [10.81, 9.54, 2.69]], "O": [[0.35, 6.07, 9.37], [3.59, 0.52, 9.06], [2.47, 8.11, 8.48], [8.98, 8.4, 2.43], [6.94, 9.71, 0.85], [3.73, 7.32, 6.22], [3.9, 10.23, 0.98], [9.41, 5.75, 3.4], [8.03, 0.19, 9.16], [9.02, 5.47, 0.98], [6.59, 7.74, 2.92], [4.67, 8.85, 4.21], [6.64, 3.45, 1.51], [8.3, 5.86, 7.94], [8.17, 2.33, 7.51], [9.24, 7.47, 5.73], [0.43, 7.47, 2.41], [6.51, 6.52, 10.8], [9.85, 9.69, 4.38], [5.06, 5.47, 2.45], [8.9, 2.61, 0.74], [7.17, 4.19, 3.83], [4.69, 4.48, 10.68], [9.67, 7.77, 0.02], [0.46, 2.06, 5.2], [2.79, 5.66, 1.07], [6.32, 2.03, 9.92], [1.15, 1.92, 7.57], [2.02, 1.41, 0.54], [0.84, 0.69, 2.68], [7.68, 8.12, 9.26], [9.71, 0.5, 6.79], [6.12, 4.16, 7.07], [1.06, 3.44, 1.59], [9.87, 2.72, 3.03], [6.24, 0.49, 7.02], [2.18, 3.3, 9.62], [5.65, 7.24, 7.94], [2.9, 5.46, 7.73], [1.05, 7.26, 5.63], [1.35, 10.08, 6.01], [3.94, 2.62, 1.89], [1.38, 10.09, 9.56], [5.54, 2.29, 4.81], [3.03, 6.88, 3.94], [10.15, 8.73, 8.23], [10.5, 1.45, 9.96], [2.1, 9.33, 3.19], [6.7, 7.18, 5.37], [4.79, 0.37, 3.09], [5.35, 9.49, 9.48], [6.98, 10.18, 3.96], [3.59, 2.54, 6.69], [8.02, 9.45, 6.57], [7.65, 4.19, 9.71], [2.67, 1.94, 4.03], [4.22, 7.23, 9.98], [9.9, 10.49, 1.07], [1.86, 8.33, 0.37], [0.76, 4.63, 6.52], [1.17, 4.93, 4.16], [4.32, 4.74, 4.93], [9.11, 4.25, 5.99], [10.1, 3.57, 8.59], [4.38, 7.77, 1.66], [3.72, 10.6, 5.77]]}}, "density": {"method": "The volume that VASP's r²SCAN+rVV10 gave after the learned potential's quench.", "known_error": "It was 4% from the measured density (root mean square) in 45 oxide glasses and dense films.", "g_per_cm3": 7.99}, "thermal_conductivity": {"method": "Calculated by the harmonic theory of Allen and Feldman, in r²SCAN+rVV10 without spin, by our plane-wave PAW DFT code. That relaxed the cell's atoms again at its volume, to 0.003 eV/Å, and found its force constants by perturbation theory, at 500 eV and Γ. They were interpolated to 4×4×4 wavevectors, with the long-ranged forces of the Born charges. A mode's diffusivity sums its couplings to the others by the heat flux, and we gave that sum's delta function a Gaussian's standard deviation of 1.2 meV, which is four spacings of the lower half of the modes. The modes have Bose–Einstein statistics, and the structure is frozen at every temperature. Anharmonicity, the long free paths of sound waves, any electrons' heat and a film's interfaces are left out.", "known_error": "It usually reads low, and it failed its check on films. For about 55 bulk oxide glasses at room temperature, it gave a median 0.8 of the measured value, and 0.65 to 1.1 for eight in ten. About a quarter of those were measured as diffusivities, which we multiplied by our own heat capacities. For 19 oxide and nitride films the median was 0.8 too, but that range was 0.5 to 1.6, and it predicted the changes between one laboratory's films no better than assuming none. In–Zn and In–Ga–Zn oxides read 0.45 to 0.75, and no oxide of Hf or Zr could be checked. Other temperatures are nearly unchecked, and the cold values can be much lower still, as Si₃N₄'s was at 100 K.", "at_300_k_w_per_m_k": 0.791, "along_x_y_and_z_at_300_k_w_per_m_k": [0.811, 0.783, 0.78], "by_temperature_w_per_m_k": {"100 K": 0.375, "150 K": 0.523, "200 K": 0.639, "250 K": 0.727, "300 K": 0.791, "400 K": 0.874, "500 K": 0.921, "600 K": 0.95}}, "dielectric_response": {"method": "Perturbation theory in r²SCAN+rVV10 by our DFT code, on a shifted 2×2×2 mesh, with the ions' part from the harmonic modes at Γ. One soft mode can dominate that part in a cell.", "known_error": "These weren't themselves checked against measurements. In 356 oxide cells both constants were a median 2% above those of a method in VASP, whose static constant erred by about 25% against measured oxides. That one was 1.6 to 1.8 times too high for five of nine films with much La or Zr, and only 0.4 to 0.6 of the four highest measured constants, those of Nb₂O₅, SrTa₂O₆, LaLuO₃ and a bismuth borate.", "electronic_dielectric_constant": 3.91, "static_dielectric_constant": 16.4, "mean_born_charges_e": {"Al": 3.02, "Hf": 4.81, "O": -2.33}}, "run_times": ["r²SCAN+rVV10 relaxation, perturbation theory with a field and Allen–Feldman sums in our DFT code (101 atoms): 937 s on 16 vCPUs (Intel Xeon)."]}